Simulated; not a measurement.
{"formula": "K3GeSe3", "space_group": "C2/m", "property": "band gap", "method": {"name": "HSE06, without phonons or spin–orbit coupling, but for the values that name the coupling", "program": "dft", "known_error": "In our tests on 150 semiconductors to which it gave 1 to 4 eV, HSE06 missed the measured gap by 0.3 eV on average, and was up to about 1 eV too narrow in ionic ones."}, "notes": ["HSE06's band edges were sought on its k-mesh, at points where the ground state's bands lie at or near their edges, and where its own levels pointed to a narrower gap. So a place that symmetry doesn't fix is usually taken from those bands, and is only rough.", "Coordinates of k are in the reciprocal axes of the conventional cell."], "caution": "The crystal's structure or ground state is in some doubt; see the notes after the results.", "values": {"band_gap_eV": 2.85, "gap_type": "indirect", "valence_top_at": "near k = (0.64, 0, 0.13)", "conduction_bottom_at": "near k = (0.34, 0, 0.32)", "least_direct_gap_eV": 2.88, "least_direct_gap_at": "near k = (0.34, 0, 0.32)", "band_gap_with_spin_orbit_eV": 2.83}, "structure": {"cell": {"a": 9.008, "b": 12.758, "c": 8.384, "beta": 116.49}, "sites": [["K", "4e", 0.25, 0.25, 0], ["K", "4h", 0, 0.1617, 0.5], ["K", "4i", 0.2887, 0, 0.3189], ["Ge", "4i", 0.3835, 0, 0.8483], ["Se", "4i", 0.1286, 0, 0.8673], ["Se", "8j", 0.0986, 0.3484, 0.3032]], "relaxed_in": "r²SCAN+rVV10", "starting_structure": "a calculated one from the Materials Project"}, "ground_state": {"method": "r²SCAN+rVV10", "program": "dft", "energy_above_hull_meV_per_atom": 0, "band_gap_eV": 2.31, "magnetic_order": "none"}, "notes_on_the_results": {"notes": ["At their nearest, the two edges' k-points lie 0.21 Å⁻¹ apart.", "The gap with spin–orbit coupling is HSE06's, less the 0.02 eV that the coupling takes from the gap in r²SCAN on this structure.", "The remaining notes are on the crystal's structure and ground state.", "Learned potentials relaxed some other structures of this formula and put them higher, and DFT didn't calculate them, so one may still be lower."]}, "run_times": {"this_property": ["HSE06 single point with band energies (14 atoms, 3×3×3 k-mesh, bands at 8 k-points): 44 s on 16 vCPUs (AMD EPYC).", "r²SCAN single point, 2 runs (14 atoms): 16 s (3×3×3 k-mesh) and 23 s (84 k-points) on 4 vCPUs.", "r²SCAN single point with band energies, 3 runs (14 atoms, 3×3×3 k-mesh): from 11 s (bands at 63 k-points) to 14 s (bands at 76 k-points) on 16 vCPUs (AMD EPYC), summing to 37 s.", "r²SCAN+SOC single point with band energies (14 atoms, 3×3×3 k-mesh, with a search for the band edges over many further k-points): 23 s on 16 vCPUs (AMD EPYC).", "Together these used 30 vCPU-minutes.", "Of these, the runs added for a study of the band edges with spin–orbit coupling (methods run: r²SCAN, r²SCAN+SOC) used 19 vCPU-minutes.", "A calculation may also rest on runs that weren't added for it."]}}